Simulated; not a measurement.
{"formula": "Sr2Pt3", "space_group": "Immm", "property": "electric field gradients and quadrupole couplings", "method": {"name": "r²SCAN", "program": "dft", "known_error": "These runs use's own PAW data, which differ from the ground state's."}, "notes": ["The gradients are for atoms at rest. Vzz is the tensor's principal value of largest size. A coupling is the size of eQVzz/h, for the isotope's tabulated quadrupole moment Q (Stone, IAEA, INDC(NDS)-0833, 2021). A site's number counts its element's sites in the structure's order.", "Spin–orbit coupling is left out, which can move the gradients at and beside Pt. In our tests it moved some heavy elements' by next to nothing, and Bi's in Bi₂Se₃ by over half."], "caution": "Some of these results are doubtful; see the notes after them.", "values": {"sites": {"Sr": {"Vzz_1e21_V_per_m2": -6.07, "asymmetry": 0.36, "isotope": "87Sr", "quadrupole_coupling_size_MHz": 44.8, "highest_NQR_line_MHz": 7.38}, "Pt1": {"Vzz_1e21_V_per_m2": 18.4, "asymmetry": 0.42, "Vzz_axis": "along c"}, "Pt2": {"Vzz_1e21_V_per_m2": 27.8, "asymmetry": 0.68, "Vzz_axis": "along c"}}}, "structure": {"cell": {"a": 4.624, "b": 5.452, "c": 9.146}, "sites": [["Sr", "4i", 0, 0, 0.3044], ["Pt", "2b", 0, 0.5, 0.5], ["Pt", "4g", 0, 0.2539, 0]], "relaxed_in": "r²SCAN", "starting_structure": "a calculated one from the Alexandria database"}, "ground_state": {"method": "r²SCAN", "program": "dft", "energy_above_hull_meV_per_atom": 20, "magnetic_order": "none"}, "notes_on_the_results": {"notes": ["By Löwdin's projections in the DFT code, Pt1's d orbitals hold 9.06 electrons, and dxy + dx²−y² − (dxz + dyz)/2 − dz² is −0.25, with z along the axis of Vzz; Pt2's d orbitals hold 9.07 electrons, and dxy + dx²−y² − (dxz + dyz)/2 − dz² is −0.21, with z along the axis of Vzz. These counts move charge from anions to cations, so they compare only between sites with like neighbours, and to about 0.03 electron. A positive imbalance makes Vzz more positive, but uneven p orbitals, which aren't counted, often outweigh it.", "The gradient at Pt1 and Pt2 is what is left of large parts that cancel.", "At Sr, a coarser mesh of k-points may change the gradient by up to a quarter, or by 0.04 × 10²¹ V/m² where it is small.", "We haven't compared a gradient at Pt1 and Pt2 with measurement, so the known error doesn't cover it.", "The remaining notes are on the crystal's structure and ground state.", "The crystal lies 20 meV per atom above another structure of this formula, one from OQMD in space group Cmce."]}, "run_times": {"this_property": ["r²SCAN single point with electric field gradients (5 atoms, 3,645 k-points): 50 s on 4 vCPUs (Intel Xeon).", "r²SCAN single point with electric field gradients on a coarser k-mesh as a check (5 atoms, 1,944 k-points): 51 s on 4 vCPUs (Intel Xeon).", "r²SCAN single point (5 atoms, 784 k-points): 15 s on 4 vCPUs (Intel Xeon).", "Together these used 7.7 vCPU-minutes."]}}